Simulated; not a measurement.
{"film": "phosphosilicate glass with one P to eight Si", "guest": "Cs", "charge": "+1", "method": "Plane-wave PAW DFT in our DFT code, at Γ, in fixed periodic cells with one added atom of the guest. Many starts were proposed by a learned potential, and r²SCAN found every structure here, with a cutoff of 330 eV, coarse grids and a held total spin. Energies are single points at those structures, with a free spin and the program's search for lower electronic states, in r²SCAN, r²SCAN+rVV10 and PBEsol at 570 eV, and in HSE06 and DD-PBE0 at 510 eV. (The cutoffs are smooth, and the program's warnings quote their upper ends, 10% higher.) Another method may prefer another site, spin or path than r²SCAN's. DD-PBE0 is PBE0 with 1/ε∞ of exact exchange, here 0.46. A full shell with a wide gap was tested for a magnetic state only in r²SCAN. There is no spin–orbit coupling, and no thermal or zero-point term. A cell's highest filled and lowest empty Kohn–Sham levels are given where they lie at the guest, shifted for its images, which can put them outside the gap.", "cells": "The film is modelled by 5 periodic cells, with no surface, which were chosen from 12 for a low energy and a wide gap. Each was built from chosen groups, with no dangling bond, by Wooten, Winer and Weaire's bond switching on our own rough springs, at a chosen 2.2 g/cm³, so its chemistry is assumed, and a deposited film has more defects. The learned potential PET-MAD-S 1.6 then relaxed each, with or without a brief anneal, and kept whichever of 50 or more local disturbances lowered it, and r²SCAN+rVV10 relaxed it to zero stress. This record uses 3 of them.", "check_against_measurements": "r²SCAN's barrier of Cu⁺ is twice a tracer's 0.5 eV in a CVD glass with 4% P (Gupta et al., Appl. Phys. Lett., 1992), whose prefactor is too low for a hop in the bulk. In the method's main check, which it missed, singly charged ions' barriers in SiO₂ and As₂Se₃ were about a quarter too low.", "known_errors": "Cells' barriers scatter by a median 21% of their mean. A missed chain leaves a barrier too high, and a missed site too low. Searched twice as hard from another seed, 11 barriers under 2.8 eV moved by a mean of 7% (37% at worst). Higher ones are usually too high: 11 moved by a mean of 12% (39% at worst), mostly downwards. The RPA, at r²SCAN's structures, differed from 113 full shells' barriers by a mean of 4%, and VASP's r²SCAN from 14 barriers by 1%. In cells four times as large, 9 barriers at charge +1 moved by a mean of 1.4%, and 3 other saddles weren't found again. Real films have rarer and deeper traps, and other defects, than a few small cells do.", "film_alone": {"atoms_in_a_cell": {"Si": 32, "P": 4, "O": 74}, "density_g_per_cm3": 2.31, "r²SCAN_permittivity_at_Γ_as_a_median_of_three_cells": {"static": 4.0, "optical": 2.19}, "gap_at_Γ_eV": {"r²SCAN": 6.0, "r²SCAN+rVV10": 5.88, "PBEsol": 5.3, "HSE06": 7.1, "DD-PBE0": 10.04}}, "definitions": "A cell's barrier is the highest top on the lowest chain of hops found that takes the guest from its lowest site to a site at least 10 Å away, and counts from the lowest site. The search, in r²SCAN, pulled the guest from the low sites in many directions, ran elastic bands between some of them, converged the saddles that mattered, and relaxed to both sides of each. The other methods were run only at the first site and r²SCAN's one or two highest tops, so they can miss their own highest. It's that atom's own barrier, with no field and no other defect. The charge is the whole cell's, and the barrier has no correction for its images. The film's strain energy is that of its atoms as they stand, with the guest taken away, over the untouched film. Its lasting change compares the last site with the first, each emptied and relaxed. Two of the film's atoms count as bonded up to 0.33 Å over their covalent radii's sum, unless both are Si, Ge, B or P and they share two or more N, O or C neighbours. A bond is listed as broken or made only if their distance also changes by over 0.5 Å, and a metal's contacts with metals, Si or Ge aren't listed.", "this_charge's_mean_energy_over_the_stablest_at_mid-gap_eV": {"r²SCAN": 0.0, "HSE06": 0.0}, "mean_barrier_eV": {"r²SCAN": 2.08, "r²SCAN+rVV10": 2.05, "PBEsol": 1.81, "HSE06": 2.09, "DD-PBE0": 2.08}, "methods_spread_percent_of_r²SCAN's": 13, "methods_agree_on_the_cells'_order": true, "rates": {"about": "log₁₀ of the rate a second of such a move, from each method's mean barrier, with an assumed prefactor of 10¹³ a second, no field, and the film and the charge unchanged. An error of 0.2 eV is 1.5 powers of ten at 400 °C.", "100 °C": {"r²SCAN": -15.1, "r²SCAN+rVV10": -14.7, "PBEsol": -11.4, "HSE06": -15.2, "DD-PBE0": -15.1, "r²SCAN's_slowest_and_fastest_cells": [-17.9, -12.6]}, "400 °C": {"r²SCAN": -2.6, "r²SCAN+rVV10": -2.3, "PBEsol": -0.6, "HSE06": -2.6, "DD-PBE0": -2.6, "r²SCAN's_slowest_and_fastest_cells": [-4.1, -1.2]}}, "by_cell": {"cell 1": {"search": "118 pulls and 7 bands met 15 sites and 8 converged saddles, in 4,450 force calls, of which the last 3,831 gained little or nothing.", "barrier_eV": {"r²SCAN": 2.29, "r²SCAN+rVV10": 2.22, "PBEsol": 1.96, "HSE06": 2.37, "DD-PBE0": 2.48}, "r²SCAN": {"lowest_site": {"film's_bonds_changed": "none", "neighbours_Å": "O 2.93, O 3.04, O 3.18, O 3.32, O 3.42, O 3.46, O 3.48, O 3.63", "guest's_Bader_charge_e": 0.93, "cell's_moment_μB": 0, "film's_strain_energy_eV": 0.22, "atoms_within_3.6_Å_of_the_guest_xyz": "O -0.81 2.81 -0.18; O -0.34 -2.58 1.57; O 2.81 -0.42 -1.43; O 3.02 1.37 0.13; O -1.10 2.26 2.32; O 1.00 -1.09 -3.13; O 0.99 -0.91 3.21"}, "highest_top": {"distance_from_the_lowest_site_Å": 10.6, "film's_bonds_changed_since_then": "none", "neighbours_Å": "O 2.62, O 2.83, O 2.87, O 2.93, O 3.03, O 3.13, O 3.18, O 3.38", "guest's_Bader_charge_e": 0.9, "cell's_moment_μB": 0, "film's_strain_energy_eV": 1.58, "atoms_within_3.6_Å_of_the_guest_xyz": "O 2.45 0.81 -0.47; O -1.43 0.04 2.44; O -2.77 -0.75 0.16; O -1.19 -2.21 -1.50; O 1.22 2.54 1.11; O 1.68 -0.73 -2.54; Si -2.55 -1.31 -1.35; O -1.07 -2.49 1.67; Si -2.81 0.10 1.58; O -2.37 -0.03 -2.34; Si 2.67 1.89 0.72; O 1.14 -0.15 3.18; Si 2.73 0.38 -2.01"}, "hops": [{"top_eV": 1.29, "neighbours_at_the_top_Å": "O 2.80, O 2.89, O 2.92, O 2.93, O 2.97, O 3.00, O 3.16, O 3.27, O 3.34", "next_site_eV": 0.35, "neighbours_there_Å": "O 2.65, O 2.93, O 3.02, O 3.02, O 3.06, O 3.08, O 3.12, O 3.14, O 3.16", "guest_moves_Å": 5.0, "film's_largest_move_Å": 0.3}, {"top_eV": 1.1, "neighbours_at_the_top_Å": "O 2.62, O 2.87, O 3.02, O 3.05, O 3.12, O 3.15, O 3.39, O 3.41, O 3.43, O 3.61", "next_site_eV": 0.55, "neighbours_there_Å": "O 2.82, O 2.87, O 3.02, O 3.14, O 3.16, O 3.18, O 3.21, O 3.21, O 3.34, O 3.36, O 3.46, O 3.49, O 3.59", "guest_moves_Å": 3.9, "film's_largest_move_Å": 0.4}, {"top_eV": 2.29, "neighbours_at_the_top_Å": "O 2.62, O 2.83, O 2.87, O 2.93, O 3.03, O 3.13, O 3.18, O 3.38", "next_site_eV": 0.23, "neighbours_there_Å": "O 2.69, O 2.97, O 3.06, O 3.08, O 3.09, O 3.13, O 3.17, O 3.32, O 3.40", "guest_moves_Å": 4.8, "film's_largest_move_Å": 0.7}], "film's_bonds_changed_at_the_end": "none", "lasting_change_in_the_film_eV": 0.0}}, "cell 2": {"search": "162 pulls and 3 bands met 19 sites and 15 converged saddles, in 6,421 force calls, of which the last 3,885 gained little or nothing.", "barrier_eV": {"r²SCAN": 2.06, "r²SCAN+rVV10": 2.07, "PBEsol": 1.87, "HSE06": 1.99, "DD-PBE0": 1.9}, "r²SCAN": {"lowest_site": {"film's_bonds_changed": "none", "neighbours_Å": "O 2.98, O 3.07, O 3.17, O 3.18, O 3.20, O 3.22, O 3.22, O 3.36", "guest's_Bader_charge_e": 0.93, "cell's_moment_μB": 0, "film's_strain_energy_eV": 0.21, "atoms_within_3.6_Å_of_the_guest_xyz": "O -2.84 0.39 -0.82; O -2.20 -2.13 0.23; O -0.33 1.22 2.90; O -0.72 2.80 -1.33; O 1.83 2.43 -1.02; O 2.16 0.69 2.29; O -0.28 -2.82 -1.52; O 2.24 0.31 -2.49"}, "highest_top": {"distance_from_the_lowest_site_Å": 6.6, "film's_bonds_changed_since_then": {"broken": {"Si–O": 1}, "made": {"Si–O": 1}}, "neighbours_Å": "O 2.66, O 2.76, O 2.96, O 2.96, O 3.10, O 3.38", "guest's_Bader_charge_e": 0.92, "cell's_moment_μB": 0, "film's_strain_energy_eV": 1.1, "atoms_within_3.6_Å_of_the_guest_xyz": "O 1.45 -2.17 0.55; O -0.74 2.46 -1.01; O -1.94 -1.18 1.90; O -0.41 0.52 -2.89; O -2.04 1.42 1.84; O -0.11 2.97 1.61; Si -0.59 2.13 -2.60; Si -2.95 0.10 1.89; O 3.27 -0.92 -0.90; Si 2.53 -2.36 -0.64; O 1.48 -1.22 3.01; Si 1.29 -2.56 2.12; Si -0.28 3.59 0.11"}, "hops": [{"top_eV": 0.61, "neighbours_at_the_top_Å": "O 2.85, O 2.94, O 3.01, O 3.10, O 3.20, O 3.28", "next_site_eV": 0.26, "neighbours_there_Å": "O 3.26, O 3.30, O 3.37, O 3.54, O 3.58, O 3.60, O 3.61", "guest_moves_Å": 5.2, "film's_largest_move_Å": 0.2}, {"top_eV": 1.38, "neighbours_at_the_top_Å": "O 2.67, O 2.96, O 3.04, O 3.06, O 3.21, O 3.43, O 3.50, O 3.53", "next_site_eV": 0.31, "neighbours_there_Å": "O 3.16, O 3.36, O 3.40, O 3.45, O 3.45, O 3.63", "guest_moves_Å": 0.5, "film's_largest_move_Å": 1.8, "lesser_sites_passed": 3}, {"top_eV": 2.06, "neighbours_at_the_top_Å": "O 2.66, O 2.76, O 2.96, O 2.96, O 3.10, O 3.38", "next_site_eV": 0.12, "neighbours_there_Å": "O 2.87, O 3.02, O 3.11, O 3.11, O 3.14, O 3.18, O 3.29", "guest_moves_Å": 8.5, "film's_largest_move_Å": 0.3, "lesser_sites_passed": 1}], "film's_bonds_changed_at_the_end": {"broken": {"Si–O": 1}, "made": {"Si–O": 1}}, "lasting_change_in_the_film_eV": 0.06}}, "cell 3": {"search": "51 pulls and 2 bands met 15 sites and 5 converged saddles, in 1,974 force calls, until nothing was left to try.", "barrier_eV": {"r²SCAN": 1.89, "r²SCAN+rVV10": 1.85, "PBEsol": 1.61, "HSE06": 1.9, "DD-PBE0": 1.85}, "r²SCAN": {"lowest_site": {"film's_bonds_changed": "none", "neighbours_Å": "O 3.16, O 3.19, O 3.32, O 3.39, O 3.42, O 3.48, O 3.48, O 3.49, O 3.51, O 3.62", "guest's_Bader_charge_e": 0.94, "cell's_moment_μB": 0, "film's_strain_energy_eV": 0.18, "atoms_within_3.6_Å_of_the_guest_xyz": "O -0.58 -2.86 -1.20; O -0.25 3.10 -0.67; O 0.79 -3.12 0.82; O -3.38 0.11 -0.18; O 1.49 2.18 2.18; O -0.71 -0.21 3.40; O -0.65 1.89 -2.85; O -2.41 2.40 0.78; O 1.93 -0.21 2.92"}, "highest_top": {"distance_from_the_lowest_site_Å": 6.8, "film's_bonds_changed_since_then": "none", "neighbours_Å": "O 2.61, O 2.77, O 3.08, O 3.09, O 3.12, O 3.20, O 3.26, O 3.35, O 3.43", "guest's_Bader_charge_e": 0.9, "cell's_moment_μB": 0, "film's_strain_energy_eV": 1.48, "atoms_within_3.6_Å_of_the_guest_xyz": "O 1.43 -2.05 0.74; O 0.99 2.29 -1.20; O -2.06 -2.27 -0.28; O -2.94 0.10 -0.94; O -1.49 2.08 -1.79; Si -0.45 3.01 -0.99; O -0.89 3.02 0.56; O 0.05 -1.61 2.83; P 0.72 -2.67 1.86; O 3.04 1.41 0.18; O -3.02 -0.61 1.51; Si -3.23 -1.17 0.02"}, "hops": [{"top_eV": 1.88, "neighbours_at_the_top_Å": "O 2.70, O 2.73, O 2.92, O 2.93, O 3.02, O 3.30, O 3.33, O 3.35", "next_site_eV": 0.9, "neighbours_there_Å": "O 2.70, O 2.80, O 2.85, O 2.97, O 3.10, O 3.13, O 3.15, O 3.20, O 3.28, O 3.44", "guest_moves_Å": 4.6, "film's_largest_move_Å": 0.5}, {"top_eV": 1.46, "neighbours_at_the_top_Å": "O 2.59, O 2.79, O 2.85, O 2.94, O 3.02, O 3.17, O 3.20, O 3.37, O 3.67", "next_site_eV": 0.95, "neighbours_there_Å": "O 2.65, O 2.84, O 2.85, O 2.91, O 3.06, O 3.07, O 3.13, O 3.20, O 3.27", "guest_moves_Å": 2.5, "film's_largest_move_Å": 1.3}, {"top_eV": 1.89, "neighbours_at_the_top_Å": "O 2.61, O 2.77, O 3.08, O 3.09, O 3.12, O 3.20, O 3.26, O 3.35, O 3.43", "next_site_eV": 0.99, "neighbours_there_Å": "O 2.83, O 2.85, O 2.90, O 2.92, O 3.01, O 3.09, O 3.10, O 3.17, O 3.26", "guest_moves_Å": 4.0, "film's_largest_move_Å": 0.4}, {"top_eV": 1.36, "neighbours_at_the_top_Å": "O 2.68, O 2.79, O 3.08, O 3.10, O 3.13, O 3.22, O 3.28, O 3.37, O 3.60", "next_site_eV": 0.12, "neighbours_there_Å": "O 2.96, O 2.97, O 3.03, O 3.10, O 3.13, O 3.13, O 3.17, O 3.40, O 3.60", "guest_moves_Å": 3.9, "film's_largest_move_Å": 1.0}], "film's_bonds_changed_at_the_end": "none", "lasting_change_in_the_film_eV": 0.0}}}, "run_times": ["further relaxations at one charge, in r²SCAN at the searches' cutoff, in our DFT code, 3 runs (111 atoms): 54 to 62 s each on one H100.", "a stretch of the search for hops, in r²SCAN at the searches' cutoff, in our DFT code, 3 runs (111 atoms): 208 to 654 s each on one H100.", "single points in r²SCAN, with the search for lower states, in our DFT code, 8 runs (110 to 111 atoms): 89 to 414 s each on 8 vCPUs (AMD EPYC 9755).", "single points in r²SCAN, then r²SCAN+rVV10, then PBEsol, with the search for lower states, in our DFT code, 7 runs (111 atoms): 90 to 125 s each on 8 vCPUs (AMD EPYC 9755).", "single points in HSE06, then DD-PBE0, with the search for lower states, in our DFT code, 7 runs (111 atoms): 15 to 19 s each on one H100.", "relaxations of the film with the guest taken out, in r²SCAN at the searches' cutoff, in our DFT code, 3 runs (110 atoms): 168 to 279 s each on 4 vCPUs (AMD EPYC 9755)."]}